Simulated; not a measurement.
{"formula": "Ag9In2Bi", "space_group": "P4/mmm", "property": "optical response and colour of a metal", "method": {"name": "r²SCAN", "program": "dft", "known_error": "In our tests on 21 metals, its reflectance near 633 nm missed the measured one by 4 percentage points in the median, but by 19 to 28 in copper, TiN and AuAl₂, and in an earlier test by 38 in VN."}, "notes": ["The spectrum is that of independent particles, without local fields or spin–orbit coupling. The free electrons' damping isn't calculated, but taken as 0.1 eV. The transitions between bands are smeared by 0.1 eV, and their lifetimes, which would smooth peaks and dips, are left out.", "A reflectance is a flat surface's at normal incidence, and the colour is that of its mirror reflection in daylight. They and ε are means over polarisations. The film is free-standing and has that mean ε, and the sunlight is AM1.5G. The sphere is far smaller than the wavelength, and a value for a range is a mean over photon energy.", "r²SCAN puts the filled d bands of Ag too high, so any transitions from them begin too low, in a true metal by some tenths of an eV.", "The lowest plasmon is taken as the first energy at which ε₁ rises through zero with an ε₂ under 2, or under 5 if that zero is sharp."], "structure": {"cell": {"a": 4.214, "c": 12.87}, "sites": [["Ag", "1a", 0, 0, 0], ["Ag", "2e", 0, 0.5, 0.5], ["Ag", "2g", 0, 0, 0.3389], ["Ag", "4i", 0, 0.5, 0.1777], ["In", "2h", 0.5, 0.5, 0.337], ["Bi", "1c", 0.5, 0.5, 0]], "relaxed_in": "r²SCAN", "starting_structure": "a calculated one from the Alexandria database"}, "values": {"unscreened_plasma_energy_of_free_electrons_eV": 6.6, "least_unscreened_plasma_energy_over_polarisations_eV": 5.79, "polarisation_of_plasmon_and_onset": "across c", "lowest_plasmon_eV": null, "interband_onset_eV": null, "reflectance_percent": {"450 nm": 69, "550 nm": 72, "633 nm": 79, "650 nm": 81}, "permittivity_at_633_nm": {"ε1": -17, "ε2": 10}, "interband_ε2": {"0.5 eV": 109, "0.75 eV": 54, "1 eV": 37, "1.25 eV": 28, "1.5 eV": 19, "2 eV": 9.7, "3 eV": 6.8, "5 eV": 4.1}, "plasmonic_quality_−ε1/ε2_at_633_nm": 1.7, "colour_CIELAB": {"L*": 88, "a*": 3, "b*": 3, "C*": 4}, "sunlight_absorbed_by_an_opaque_piece_percent": 20, "daylight_through_a_10_nm_film_percent": 31, "width_of_hyperbolic_range_eV": 0.0, "absorption_of_a_small_sphere_in_water_um2_per_um3": {"400 to 700 nm": 18, "700 to 1350 nm": 2.2}, "mean_interband_ε2_from_800_to_2500_nm": 43}, "ground_state": {"method": "r²SCAN", "program": "dft", "energy_above_hull_meV_per_atom": 43, "magnetic_order": "none"}, "notes_on_the_results": {"notes": ["The free electrons' plasma energy is 6.60 eV (7.0 across c and 5.8 along c). The plasmon is given for light polarised across c, where the crystal conducts best. That polarisation's ε₁ first rises through zero at 8.35 eV, but with an ε₂ of 2.0 that is too damped to count as a plasmon. With such a loss a zero counts only if its width is under a fifth of its energy, and this one's width is more than that energy. That polarisation has no plasmon up to 21 eV.", "For light polarised across c, the ε₂ of the transitions between bands is already over 1 at 0.3 eV, the lowest energy that is looked at, so no onset is given.", "At 633 nm, depending on the polarisation, it reflects 77% across c and 84% along c, a contrast of 7 points.", "The absorption of a small sphere of it in water has no strong, clear peak between 0.5 and 5 eV, but rises to 106 μm² per μm³ by 5 eV. The sphere's plasmon needs ε₁ near −3.5 and a small ε₂."]}, "run_times": {"this_property": ["r²SCAN single point with independent-particle optics (12 atoms, 256 k-points, 128-point k-mesh for the optics, 176 bands, k·p interpolation between the k-points): 2.8 min on 4 vCPUs (Intel Xeon)."]}}